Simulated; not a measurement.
{"material": "amorphous Ga₀.₈Sc₀.₂O₁.₀₉N₀.₂₇ on GaN", "family": "amorphous insulators on GaN and silicon carbide", "design": {"channel": "GaN", "host": "Ga", "guest": "Sc", "share": 0.2, "nitrogen": 0.2}, "what": "one cell of amorphous Ga₀.₈Sc₀.₂O₁.₀₉N₀.₂₇", "formula": "Ga42Sc10N14O57", "method": "Quenched from the melt with the learned potential PET-MAD, which also gave the vibrations, and relaxed with its cell in r²SCAN (our DFT code). The gap with vibrations is from one snapshot, so its difference from the gap at rest is noisy. A gap is at Γ. It passes over one filled level for every 20 anions, and up to as many empty ones that are spread over fewer than ten atoms. The optical permittivity is from r²SCAN in VASP.", "check_against_measurements": {"summary": "Barriers for holes were compared with 18 photoemission values from three groups, mostly of simple oxides on GaN. A change of insulator within one group's values was 0.63 eV off, against 1.03 eV for predicting no change, but among the metal oxides alone it was hardly better than predicting no change. Barriers for electrons failed the same check (1.6 eV off, no better than no change), and oxynitrides, the interface's own dipole and the other properties are unchecked.", "properties": {"barrier for holes": {"bar": "missed, with an error in a change of 0.63 eV, where 0.5 was allowed and predicting no change gives 1.03", "least_change_taken_as_resolved": "0.65 eV"}}, "failed": {"barrier for electrons": "an error in a change of 1.63 eV, against a bar of 0.50 and 1.60 for predicting no change"}}, "known_limit": "Against 12 measured cases on GaN and SiC, ten of this method's conduction edges were within about 0.8 eV, as often high as low. MgO's was about 3 eV too low, and that of an oxide of Al and Ti 1.5 eV too high. So a change in the barrier for electrons between insulators was no better than predicting none.", "caveats": ["By our own rule, a cell is partly crystallised if its cations' strongest Bragg peak is over half a perfect crystal's. Glassy ones have 0.15 to 0.4 of it, and some lie between.", "The hybrid's gaps of these glasses can miss those of real films by about 2 eV either way. Silica's is 9.9 eV against a measured 8.9 (Afanas'ev and Stesmans, 2000), and MgO's barriers on GaN are 2.3 eV for holes and 0.1 for electrons, against a measured 1.2 and 2.8 (Supardan and colleagues, 2019)."], "quench_ps": 14.1, "partly_crystallised": false, "density_g_cm3": 4.944, "optical_permittivity_zz": 4.095, "gap_ev": {"r2scan": 2.687, "hse06": 3.705, "dielectric_dependent_pbe0": 4.383, "dielectric_dependent_pbe0_with_vibrations": 4.181}, "cations": {"Ga": {"anions_around": 4.214, "median_bond_angstrom": 1.902}, "Sc": {"anions_around": 5.8, "median_bond_angstrom": 2.128}}, "largest_force_left_ev_angstrom": 0.028, "structure_from_learned_potential": {"lattice_angstrom": [[11.486, 0.0, 0.0], [0.0, 11.486, 0.0], [0.0, 0.0, 11.486]], "sites_fractional": [["O", 0.1277, 0.7446, 0.3841], ["O", 0.2989, 0.6997, 0.8053], ["N", 0.5139, 0.9712, 0.1164], ["O", 0.2111, 0.9493, 0.4487], ["Ga", 0.4026, 0.2687, 0.6871], ["O", 0.2761, 0.3952, 0.9488], ["Ga", 0.2363, 0.0665, 0.3377], ["O", 0.5276, 0.2949, 0.9359], ["Ga", 0.5799, 0.6734, 0.9622], ["O", 0.775, 0.9302, 0.3932], ["O", 0.4998, 0.5168, 0.5364], ["O", 0.7383, 0.1027, 0.6181], ["Ga", 0.106, 0.4049, 0.9191], ["N", 0.3716, 0.9391, 0.7093], ["Ga", 0.033, 0.1137, 0.8784], ["N", 0.5153, 0.1836, 0.6096], ["Ga", 0.2766, 0.8864, 0.5852], ["Ga", 0.4273, 0.7908, 0.7746], ["Ga", 0.5875, 0.5121, 0.1562], ["Ga", 0.1255, 0.971, 0.0622], ["Ga", 0.806, 0.5433, 0.9478], ["Sc", 0.9576, 0.4506, 0.1747], ["Ga", 0.1753, 0.2347, 0.1455], ["Ga", 0.0223, 0.3909, 0.4551], ["O", 0.1423, 0.8182, 0.6409], ["Ga", 0.5141, 0.8056, 0.1728], ["Ga", 0.7916, 0.7755, 0.4244], ["O", 0.8275, 0.3269, 0.1443], ["Ga", 0.8575, 0.9632, 0.0619], ["O", 0.6593, 0.3543, 0.4948], ["N", 0.4251, 0.3178, 0.3619], ["Ga", 0.2629, 0.3104, 0.411], ["O", 0.0314, 0.5408, 0.5183], ["N", 0.2773, 0.9436, 0.972], ["Sc", 0.3089, 0.7947, 0.3348], ["O", 0.5046, 0.8579, 0.3247], ["Ga", 0.0555, 0.8745, 0.4583], ["Ga", 0.553, 0.4306, 0.8542], ["O", 0.9292, 0.0693, 0.755], ["O", 0.4765, 0.5635, 0.9087], ["O", 0.4161, 0.421, 0.7483], ["O", 0.9006, 0.4078, 0.3494], ["Ga", 0.8275, 0.3452, 0.7924], ["Ga", 0.6872, 0.0282, 0.4833], ["N", 0.8488, 0.6709, 0.3111], ["O", 0.0635, 0.2746, 0.8327], ["O", 0.8436, 0.2943, 0.6445], ["N", 0.6252, 0.1236, 0.3667], ["O", 0.9901, 0.9879, 0.553], ["O", 0.0817, 0.582, 0.2084], ["O", 0.1134, 0.1335, 0.0351], ["Ga", 0.5778, 0.9627, 0.9614], ["Sc", 0.7503, 0.2692, 0.2944], ["O", 0.4348, 0.4553, 0.1555], ["O", 0.7187, 0.6543, 0.8707], ["O", 0.7369, 0.9782, 0.9612], ["O", 0.1154, 0.8122, 0.0972], ["O", 0.5773, 0.9386, 0.5619], ["N", 0.5439, 0.8166, 0.8915], ["Sc", 0.9635, 0.8843, 0.6919], ["O", 0.3593, 0.7671, 0.1623], ["Ga", 0.8853, 0.0259, 0.3138], ["Ga", 0.9274, 0.6293, 0.5988], ["Sc", 0.9157, 0.1471, 0.5714], ["O", 0.2454, 0.5953, 0.5894], ["Ga", 0.6535, 0.4943, 0.6032], ["Sc", 0.6997, 0.2833, 0.0317], ["Ga", 0.7757, 0.6962, 0.1659], ["O", 0.5773, 0.0495, 0.8206], ["O", 0.1472, 0.069, 0.7612], ["N", 0.284, 0.3246, 0.5821], ["O", 0.9882, 0.9746, 0.963], ["N", 0.3439, 0.2007, 0.1019], ["O", 0.374, 0.7867, 0.5021], ["O", 0.9905, 0.687, 0.7332], ["Sc", 0.2511, 0.5407, 0.1812], ["O", 0.7946, 0.5494, 0.5465], ["Ga", 0.1741, 0.594, 0.4384], ["Ga", 0.6751, 0.2605, 0.6271], ["Ga", 0.2835, 0.0184, 0.8253], ["Ga", 0.3101, 0.5479, 0.8902], ["O", 0.3977, 0.0715, 0.3646], ["N", 0.6699, 0.4064, 0.7416], ["O", 0.9159, 0.7787, 0.5331], ["Ga", 0.5357, 0.016, 0.281], ["Ga", 0.508, 0.0304, 0.6768], ["O", 0.3342, 0.1848, 0.8133], ["Ga", 0.3574, 0.0306, 0.0962], ["O", 0.868, 0.8194, 0.1275], ["N", 0.6134, 0.6806, 0.1244], ["Ga", 0.5379, 0.431, 0.4015], ["O", 0.0969, 0.3753, 0.0877], ["O", 0.6682, 0.4636, 0.0065], ["O", 0.7888, 0.8784, 0.7365], ["Ga", 0.3533, 0.4806, 0.6079], ["Ga", 0.156, 0.6622, 0.7176], ["O", 0.2575, 0.6215, 0.0253], ["Ga", 0.3715, 0.2678, 0.9527], ["O", 0.051, 0.2649, 0.5511], ["N", 0.6583, 0.4656, 0.2971], ["Sc", 0.154, 0.2385, 0.6862], ["O", 0.1604, 0.5223, 0.8151], ["O", 0.3019, 0.6177, 0.3306], ["Sc", 0.0134, 0.7457, 0.2265], ["O", 0.7813, 0.2193, 0.8851], ["Ga", 0.672, 0.7827, 0.7751], ["O", 0.8663, 0.5803, 0.0887], ["Sc", 0.7626, 0.0561, 0.8031], ["O", 0.8641, 0.1597, 0.4024], ["Ga", 0.4904, 0.1853, 0.4412], ["N", 0.1719, 0.2115, 0.3109], ["O", 0.2413, 0.9788, 0.2019], ["Ga", 0.4498, 0.2945, 0.1955], ["Ga", 0.5334, 0.7869, 0.5173], ["O", 0.0037, 0.9187, 0.3096], ["O", 0.8372, 0.0746, 0.1723], ["O", 0.5488, 0.7289, 0.6781], ["Ga", 0.2611, 0.7813, 0.0326], ["O", 0.1649, 0.4367, 0.3799], ["O", 0.913, 0.4478, 0.8809], ["O", 0.6045, 0.2532, 0.1724], ["O", 0.6537, 0.7074, 0.4608], ["Ga", 0.7878, 0.5327, 0.377]]}, "structure_after_r2scan": {"lattice_angstrom": [[11.591, -0.015, 0.019], [-0.015, 11.452, 0.139], [0.019, 0.139, 11.353]], "sites_fractional": [["O", 0.1159, 0.7437, 0.3877], ["O", 0.3067, 0.6944, 0.8002], ["N", 0.5163, 0.9736, 0.1116], ["O", 0.2054, 0.9489, 0.4498], ["Ga", 0.4029, 0.2674, 0.6863], ["O", 0.2803, 0.3932, 0.9512], ["Ga", 0.2474, 0.0662, 0.3403], ["O", 0.528, 0.2952, 0.9322], ["Ga", 0.5833, 0.6723, 0.9584], ["O", 0.7777, 0.9284, 0.4019], ["O", 0.4952, 0.5147, 0.5321], ["O", 0.7382, 0.1093, 0.6186], ["Ga", 0.1151, 0.4015, 0.922], ["N", 0.3753, 0.9336, 0.7049], ["Ga", 0.0368, 0.1103, 0.8823], ["N", 0.5164, 0.1871, 0.6078], ["Ga", 0.2782, 0.881, 0.5819], ["Ga", 0.4357, 0.7834, 0.7699], ["Ga", 0.583, 0.5121, 0.1532], ["Ga", 0.127, 0.9656, 0.0687], ["Ga", 0.8069, 0.542, 0.9517], ["Sc", 0.9517, 0.4403, 0.1761], ["Ga", 0.1795, 0.2308, 0.147], ["Ga", 0.0192, 0.3896, 0.4594], ["O", 0.1461, 0.8163, 0.646], ["Ga", 0.5202, 0.8072, 0.1705], ["Ga", 0.7892, 0.7721, 0.4334], ["O", 0.8253, 0.3221, 0.147], ["Ga", 0.8588, 0.9553, 0.0565], ["O", 0.6629, 0.3324, 0.4662], ["N", 0.4247, 0.3174, 0.3628], ["Ga", 0.2639, 0.3099, 0.4132], ["O", 0.0287, 0.5373, 0.5235], ["N", 0.2762, 0.9409, 0.975], ["Sc", 0.2818, 0.7969, 0.323], ["O", 0.5476, 0.8624, 0.3194], ["Ga", 0.0486, 0.8788, 0.4573], ["Ga", 0.5523, 0.4318, 0.8466], ["O", 0.9302, 0.0799, 0.7601], ["O", 0.4789, 0.5626, 0.9099], ["O", 0.4116, 0.4197, 0.7487], ["O", 0.8985, 0.4082, 0.3538], ["Ga", 0.8151, 0.3619, 0.7824], ["Ga", 0.692, 0.03, 0.4877], ["N", 0.8411, 0.6722, 0.3172], ["O", 0.0726, 0.2724, 0.8391], ["O", 0.8399, 0.3021, 0.6382], ["N", 0.6296, 0.1219, 0.3667], ["O", 0.9889, 0.9883, 0.5578], ["O", 0.0704, 0.5772, 0.2103], ["O", 0.1092, 0.1282, 0.0446], ["Ga", 0.5813, 0.964, 0.9569], ["Sc", 0.741, 0.2707, 0.3051], ["O", 0.432, 0.4552, 0.1536], ["O", 0.727, 0.6606, 0.8773], ["O", 0.7397, 0.976, 0.9549], ["O", 0.1256, 0.8076, 0.1145], ["O", 0.5807, 0.9352, 0.5658], ["N", 0.548, 0.8187, 0.8862], ["Sc", 0.9655, 0.8814, 0.6967], ["O", 0.3671, 0.776, 0.1668], ["Ga", 0.8806, 0.0257, 0.3104], ["Ga", 0.9262, 0.6262, 0.6037], ["Sc", 0.9127, 0.1491, 0.5734], ["O", 0.2437, 0.5952, 0.5872], ["Ga", 0.6324, 0.5684, 0.6142], ["Sc", 0.6983, 0.2839, 0.0327], ["Ga", 0.7718, 0.6909, 0.1685], ["O", 0.5775, 0.0541, 0.818], ["O", 0.1484, 0.0631, 0.7637], ["N", 0.2823, 0.3229, 0.5837], ["O", 0.9945, 0.966, 0.9639], ["N", 0.3444, 0.1971, 0.1017], ["O", 0.3738, 0.7943, 0.482], ["O", 0.992, 0.6854, 0.7364], ["Sc", 0.2337, 0.5289, 0.1825], ["O", 0.7899, 0.5544, 0.553], ["Ga", 0.1667, 0.5913, 0.439], ["Ga", 0.6733, 0.2818, 0.6182], ["Ga", 0.2859, 0.0111, 0.8227], ["Ga", 0.3146, 0.5479, 0.8939], ["O", 0.4077, 0.0637, 0.3627], ["N", 0.6625, 0.4279, 0.7245], ["O", 0.9169, 0.7776, 0.5364], ["Ga", 0.5494, 0.0237, 0.27], ["Ga", 0.5089, 0.032, 0.6751], ["O", 0.3349, 0.1792, 0.8134], ["Ga", 0.3592, 0.0275, 0.0962], ["O", 0.8695, 0.809, 0.1197], ["N", 0.6128, 0.6814, 0.1218], ["Ga", 0.5419, 0.4281, 0.4027], ["O", 0.1028, 0.3756, 0.0931], ["O", 0.6674, 0.4629, 0.0059], ["O", 0.7933, 0.884, 0.7332], ["Ga", 0.3508, 0.4794, 0.6053], ["Ga", 0.1567, 0.661, 0.7193], ["O", 0.2608, 0.6208, 0.0302], ["Ga", 0.3746, 0.2651, 0.9504], ["O", 0.0494, 0.2629, 0.5559], ["N", 0.657, 0.4736, 0.2948], ["Sc", 0.1547, 0.234, 0.6891], ["O", 0.1621, 0.5251, 0.8216], ["O", 0.2839, 0.6202, 0.3215], ["Sc", 0.0049, 0.7398, 0.2288], ["O", 0.7681, 0.2316, 0.8761], ["Ga", 0.6805, 0.7871, 0.7778], ["O", 0.8607, 0.5727, 0.0968], ["Sc", 0.7619, 0.0689, 0.7998], ["O", 0.8648, 0.1577, 0.3995], ["Ga", 0.4954, 0.1841, 0.4386], ["N", 0.1789, 0.209, 0.3137], ["O", 0.2472, 0.9736, 0.2085], ["Ga", 0.4469, 0.2954, 0.195], ["Ga", 0.5309, 0.8095, 0.4771], ["O", 0.9992, 0.9198, 0.3052], ["O", 0.8282, 0.0635, 0.1657], ["O", 0.5655, 0.7017, 0.6929], ["Ga", 0.2664, 0.7795, 0.0382], ["O", 0.161, 0.4338, 0.381], ["O", 0.9079, 0.4496, 0.8769], ["O", 0.6, 0.2539, 0.1745], ["O", 0.6487, 0.7062, 0.4839], ["Ga", 0.7853, 0.5286, 0.3832]]}, "run_times": ["r²SCAN and HSE06 on the channel's crystal in our DFT code (4 atoms): 11 s on 16 vCPUs (Intel Xeon).", "melt, quench and vibrations of the glass with PET-MAD, 6 runs (123 atoms): 2,432 to 2,554 s each on 4 vCPUs (AMD EPYC).", "r²SCAN relaxation of the glass in our DFT code, 6 runs (123 atoms): 121 to 533 s each on 16 vCPUs (AMD EPYC, Intel Xeon).", "levels of the glass in our DFT code, once with HSE06 and twice with dielectric-dependent PBE0, 6 runs (123 atoms): 465 to 998 s each on 16 vCPUs (AMD EPYC, Intel Xeon).", "melt and quench of the insulator on the channel with PET-MAD, 10 runs (306 atoms): 738 to 1,969 s each on 16 vCPUs (AMD EPYC, Intel Xeon).", "r²SCAN relaxation of the stack in our DFT code, 10 runs (396 atoms): 461 to 1,216 s each on 16 vCPUs (AMD EPYC, Intel Xeon)."]}